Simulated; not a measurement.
{"formula": "C10H10CuN4O6", "space_group": "P2_1/c", "property": "magnetic ground state among collinear orders", "method": {"name": "r²SCAN+rVV10", "program": "dft", "known_error": "On insulators without a U in our tests, it told rightly whether a magnet has a net moment or is an antiferromagnet in 124 of 135, missed measured ordered moments by 0.4 μB on average, and gave an order to 9 of 22 that really have none. Its competing phases and elements may have used any of our builds. Put on one zero, their energies agreed within 0.13 meV per atom in nine of ten, but about one magnetic run in fifty ended in another state."}, "notes": ["The moments are spins alone, and a site's is that within a sphere whose radius is about 0.4 of its atom's shortest bond.", "A label such as O1 counts that element's sites, in the structure's order.", "r²SCAN binds monovalent Cu in oxides too weakly against divalent Cu and the metal, by about 0.1 eV for each Cu atom in our test against measurement. So it makes Cu₂O unstable against CuO and Cu, though the real one is stable.", "Without a U, the gap in r²SCAN+rVV10 of a compound with moments on an open d shell can be several times too narrow."], "caution": "Some of these results are doubtful; see the notes after them.", "values": {"magnetic_order": "ferromagnetic", "kind_of_order_is_decided_in_this_method": false, "net_moment_μB_per_formula_unit": 1.0, "magnetisation_T": 0.042, "site_moments_μB": {"Cu": 0.67, "O1": 0.05, "N1": 0.05}, "list_of_orders": [{"order": "spins opposed in all of the Cu–Cu pairs at 5.31 Å and none at 7.43 Å", "energy_meV_per_magnetic_atom": -0.1}, {"order": "spins opposed in none of the Cu–Cu pairs at 5.31 Å and all at 7.43 Å", "energy_meV_per_magnetic_atom": 0.0}, {"order": "spins opposed in all of the Cu–Cu pairs at 5.31 Å and half at 7.43 Å", "energy_meV_per_magnetic_atom": 0.0}, {"order": "spins opposed in none of the Cu–Cu pairs at 5.31 Å and half at 7.43 Å", "energy_meV_per_magnetic_atom": 0.0}, {"order": "parallel spins", "energy_meV_per_magnetic_atom": 0}]}, "structure": {"cell": {"a": 5.311, "b": 11.454, "c": 9.471, "beta": 103.28}, "sites": [["Cu", "2a", 0, 0, 0], ["C", "4e", 0.0004, 0.2301, 0.0903], ["C", "4e", 0.0556, 0.1515, 0.6074], ["C", "4e", 0.1831, 0.6665, 0.3364], ["C", "4e", 0.2237, 0.1063, 0.5302], ["C", "4e", 0.3253, 0.1817, 0.4424], ["O", "4e", 0.2082, 0.5573, 0.3647], ["O", "4e", 0.2953, 0.7208, 0.2562], ["O", "4e", 0.3483, 0.5383, 0.7072], ["N", "4e", 0.1097, 0.1631, 0.0057], ["N", "4e", 0.2711, 0.2046, 0.9316], ["H", "4e", 0.0308, 0.5987, 0.8215], ["H", "4e", 0.2775, 0.015, 0.5376], ["H", "4e", 0.3586, 0.6229, 0.7176], ["H", "4e", 0.4548, 0.1528, 0.376], ["H", "4e", 0.5059, 0.5146, 0.6782]], "relaxed_in": "r²SCAN+rVV10", "starting_structure": "a measured one from the Crystallography Open Database"}, "ground_state": {"method": "r²SCAN+rVV10", "program": "dft", "energy_above_hull_meV_per_atom": 250}, "notes_on_the_results": {"notes": ["By their coarse meshes of k-points, the list's energies can be several meV off.", "The lowest orders that were compared lie within 1 meV per magnetic atom of each other, so in this method the crystal would order only below about 10 K, if at all, unless other pairs of spins couple more strongly.", "The magnetic order is undecided, since the lowest states are too close to rank with confidence. One of them has opposed spins and no net moment, and the values are for another.", "This is the lowest state found from seven collinear starts. The list's distances and energies, per Cu, are from rougher runs with fewer k-points, on the structure relaxed from parallel spins. The differences below zero are too small for those runs to tell, and the lowest had no final run. In the rougher runs, an opposed order at 0.0 meV per Cu has a gap in r²SCAN+rVV10 that is 0.05 eV wider than parallel spins'. The list leaves out further states, from 0.0 up."]}}